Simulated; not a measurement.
{"formula": "SmCrO3", "space_group": "Pnma", "property": "lattice thermal conductivity", "of": {"temperature_K": 600}, "method": {"name": "the phonons' Boltzmann equation with three-phonon, four-phonon and isotope scattering but none by spins, and wave-like tunnelling between branches, on forces from r²SCAN+U", "program": "Our DFT code, phono3py 4.13 and FourPhonon 1.3, with our own scripts for the force constants", "known_error": "In our test of r²SCAN near 300 K on 44 crystals that are bonded in three dimensions, it lay typically 13% above single crystals' measured values and 50% above polycrystals', and one in ten was off by a factor of 2. None of those was a metal or a magnet, or held hydrogen."}, "notes": ["The crystal is taken as perfectly ordered, and any mixing of its elements on one kind of site, as in a solid solution, would usually lower the conductivity, and greatly if their masses differ widely.", "The conductivity is a mean over directions, for the perfect lattice as it is at 0 K, whether or not that survives to this temperature.", "The force constants were fitted to the forces in 70 randomly displaced supercells, with Born charges found by perturbation theory in our DFT code with PBEsol+U, on the crystal as relaxed in that, with a U of 2.8 eV on Cr.", "The forces are those of the antiferromagnetic state that was calculated, at 0 K. Heat that the spins carry is left out, and so is their scattering of phonons. That scattering would lower the lattice's part, above all where the spins are disordered. In our test at 300 K, MnF₂, MnO and MnTe, and NiO and Fe₂O₃ with a U, came out at 0.7 to 1.4 times their measured conductivities, but Cr₂O₃ at 3.4 times.", "The strongest bonds set the cubic forces' share, which says little of a loosely held atom.", "The carriers' medians are weighted by the heat that each mode carries, and that of the free path needn't be the product of the other two. These medians follow whichever modes still carry the heat, so more scattering can raise them.", "Branches are counted from the lowest at each wavevector.", "The phonons' mesh has 315 wavevectors, and a listed mode's share of the heat is that of all its equivalent wavevectors together. The modes nearest Γ also stand for the longer waves that the mesh misses, so their shares, and those of the lowest frequencies, depend on the mesh.", "Tunnelling between branches is in the conductivity, and is left out of the shares of the heat and of the medians.", "The 4f levels of Sm, which scatter phonons and hold heat in a real crystal, are left out.", "The heat capacity and the diffusivity too are the vibrations' alone.", "Wavevectors q are in the reciprocal axes of the conventional cell.", "Our tests of these vibrations against measurement had no crystal with a partly filled 4f shell in the core.", "The remaining notes are on the crystal's structure and ground state.", "Sm is calculated as trivalent, with its 4f electrons held in the core, so their moment and levels are left out. Its PAW file is pslibrary's, regenerated with an added f projector that was set by agreement with VASP.", "Sm's empty 4f level may really lie below the conduction band, and narrow the gap.", "In our tests on oxides, the gap in r²SCAN with a U missed measured ones by 0.5 eV on average, and was about as often too wide as too narrow.", "r²SCAN+U can choose the wrong magnetic order, or give one to a crystal that really has none."], "caution": "The crystal's structure or ground state is in some doubt; see the notes after the results.", "values": {"conductivity_W_per_m_K": 4.5, "conductivity_by_axis_W_per_m_K": {"a": 4.3, "b": 4.6, "c": 4.6}, "isotopically_pure_conductivity_W_per_m_K": 4.6, "conductivity_in_100_nm_grains_W_per_m_K": 3.1, "conductivity_by_axis_within_one_100_nm_grain_W_per_m_K": {"a": 3.1, "b": 3.2, "c": 3.1}, "frequency_below_which_heat_is_carried_in_100_nm_grains_cm-1": {"50%": 72, "90%": 300}, "percent_of_heat_by_the_lowest_three_branches_in_100_nm_grains": 70, "lattice_thermal_diffusivity_mm2_per_s": 1.3, "isochoric_heat_capacity_MJ_per_m3_K": 3.4, "heat_carriers": {"median_free_path_nm": 42, "median_speed_km_per_s": 3.2, "median_lifetime_ps": 11, "percent_of_heat_capacity_that_carries_half_the_heat": 0.35}, "frequency_below_which_heat_is_carried_cm-1": {"50%": 64, "90%": 255}, "percent_of_heat_by_frequency_cm-1": {"0 to 50": 35, "50 to 100": 46, "100 to 150": 5, "150 to 200": 1, "200 to 250": 3, "250 to 300": 4, "300 to 350": 2, "over 350": 5}, "percent_of_heat_by_branch": {"1": 25, "2": 26, "3": 28, "4": 2, "5": 1, "6": 1, "7 to 60": 17}, "modes_that_carry_the_most_heat": [{"branch": 3, "at": "q = (0, 0, 1/9)", "equivalent_wavevectors": 2, "frequency_cm-1": 45, "speed_km_per_s": 6.3, "lifetime_ps": 41, "percent_of_heat": 6.8}, {"branch": 3, "at": "q = (0, 1/5, 0)", "equivalent_wavevectors": 2, "frequency_cm-1": 59, "speed_km_per_s": 6.3, "lifetime_ps": 17, "percent_of_heat": 3.9}, {"branch": 3, "at": "q = (1/7, 0, 1/9)", "equivalent_wavevectors": 4, "frequency_cm-1": 72, "speed_km_per_s": 5.7, "lifetime_ps": 12, "percent_of_heat": 3.5}, {"branch": 3, "at": "q = (1/7, 1/5, 0)", "equivalent_wavevectors": 4, "frequency_cm-1": 78, "speed_km_per_s": 5.4, "lifetime_ps": 13, "percent_of_heat": 3.5}, {"branch": 3, "at": "q = (1/7, 1/5, 1/9)", "equivalent_wavevectors": 8, "frequency_cm-1": 89, "speed_km_per_s": 4.9, "lifetime_ps": 7.2, "percent_of_heat": 2.9}, {"branch": 3, "at": "q = (1/7, 0, 0)", "equivalent_wavevectors": 2, "frequency_cm-1": 51, "speed_km_per_s": 5.3, "lifetime_ps": 17, "percent_of_heat": 2.8}, {"branch": 2, "at": "q = (1/7, 0, 0)", "equivalent_wavevectors": 2, "frequency_cm-1": 34, "speed_km_per_s": 3.9, "lifetime_ps": 32, "percent_of_heat": 2.7}, {"branch": 1, "at": "q = (0, 1/5, 1/9)", "equivalent_wavevectors": 4, "frequency_cm-1": 41, "speed_km_per_s": 3.3, "lifetime_ps": 26, "percent_of_heat": 2.7}], "heat_capacity_weighted_anharmonic_linewidth_percent_of_frequency": 3.3, "cubic_forces_at_classical_thermal_displacements_percent_of_harmonic": 19, "four_phonon_percent_of_heat_carrying_phonons_scattering": 10, "tunnelling_percent_of_conductivity": 11}, "structure": {"cell": {"a": 5.534, "b": 7.648, "c": 5.35}, "sites": [["Sm", "4c", 0.0565, 0.25, 0.4862], ["Cr", "4a", 0, 0, 0], ["O", "4c", 0.475, 0.25, 0.5904], ["O", "8d", 0.205, 0.5475, 0.7027]], "relaxed_in": "r²SCAN+U (U = 1 eV on Cr)", "starting_structure": "a calculated one from the Materials Project"}, "ground_state": {"method": "r²SCAN+U", "program": "our DFT code", "energy_above_hull_meV_per_atom": 0, "magnetic_order_without_4f_moments": "antiferromagnetic"}, "notes_on_the_results": {"notes": ["The conductivity would be 11% higher without four-phonon scattering, and unchanged in the relaxation-time approximation.", "Our own correction for the longest sound waves, which phono3py's mesh samples poorly, gives 17% of the conductivity.", "The grains' walls are taken to scatter every phonon. The conductivity in grains includes 0.50 W/(m K) of tunnelling, which was calculated again with the walls' scattering added to the modes' widths. The values by axis within one grain include tunnelling.", "Tunnelling isn't calculated again for the mean values without four-phonon scattering and with one isotope of each element, but is held at 0.49 W/(m K).", "By the fitted force constants, the lowest optical mode at Γ is 96 cm⁻¹, moving the atoms mostly along b, with 90% of its kinetic energy on Sm; and the lowest mode of the waves that double the cell, at q = (0, 1/2, 0), is 75 cm⁻¹, moving the atoms mostly along c, with 73% of its kinetic energy on Sm, 14% on O and 14% on Cr. A mode can be low because its atoms are heavy, so these shares needn't show which atom is held most loosely.", "A separate calculation of its harmonic spectrum, by frozen waves, found no imaginary mode at its own wavevectors.", "The remaining notes are on the crystal's structure and ground state.", "Learned potentials relaxed some other structures of this formula and put them higher, and DFT didn't calculate them, so one may still be lower."]}, "run_times": {"this_property": ["Drawing of randomly displaced supercells: 2 s on 4 vCPUs (AMD EPYC).", "Our DFT code, r²SCAN+U single point, 74 runs (spin-polarised): from 15 s (60 atoms, 6 k-points) to 54 s (100 atoms, 2×2×2 k-mesh) on 16 vCPUs (AMD EPYC), summing to 36 min.", "Our DFT code, PBEsol+U single point (20 atoms, 36 k-points, spin-polarised): 21 s on 4 vCPUs (AMD EPYC).", "Our DFT code, PBEsol+U single point (20 atoms, 200 k-points, spin-polarised): 24 s on 16 vCPUs (AMD EPYC).", "Our DFT code, PBEsol+U relaxation (20 atoms, 36 k-points, spin-polarised, 6 steps): 29 s on 16 vCPUs (AMD EPYC).", "Our DFT code, PBEsol+U single point with band energies, 2 runs (20 atoms, 200 k-points, spin-polarised): 29 s (bands at 51 k-points) and 35 s (bands at 101 k-points) on 16 vCPUs (AMD EPYC).", "Our DFT code, PBEsol+U DFPT permittivity and Born charges with their ground state (20 atoms, 72 k-points, 288-point k-mesh for the field's response in a reduced basis, spin-polarised): 3.8 min on 16 vCPUs (AMD EPYC).", "phono3py and FourPhonon, phonon Boltzmann transport with three-phonon scattering and randomly sampled four-phonon processes, after a fit of force constants to given forces (20 atoms, 315 three-phonon q-points): 5.2 min on 16 vCPUs (AMD EPYC).", "Together these used 13 vCPU-hours."]}}